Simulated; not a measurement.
{"material": "amorphous Zr₀.₆Hf₀.₄O₂ on SiGe", "family": "amorphous insulators on silicon, germanium and other cubic channels", "design": {"channel": "SiGe", "host": "Zr", "guest": "Hf", "share": 0.4, "nitrogen": 0}, "what": "one cell of amorphous Zr₀.₆Hf₀.₄O₂", "formula": "Hf13Zr20O66", "method": "Quenched from the melt with the learned potential PET-MAD, which also gave the vibrations, and relaxed with its cell in r²SCAN (our DFT code). The gap with vibrations is from one snapshot, so its difference from the gap at rest is noisy. A gap is at Γ. It passes over one filled level for every 20 anions, and up to as many empty ones that are spread over fewer than ten atoms. The optical permittivity is from r²SCAN in VASP.", "check_against_measurements": {"summary": "This method failed its check, against internal photoemission from one group on 12 channels and photoemission from seven groups on silicon. Between channels, a change in the insulator's conduction edge over the channel's valence edge was 0.68 eV off (root mean square), where 0.5 was allowed and predicting no change gives 0.70. A change of insulator was 0.69 eV off for electrons, against 0.64, and 0.87 for holes, against 0.92. Without silica, both were about twice as far off as predicting no change. Against internal photoemission, the conduction edges of insulators other than silica lay 0.5 eV too low on silicon, on average, and 0.5 eV too high on germanium. Barriers for holes were 0.7 eV too high on average, and Al₂O₃'s and HfO₂'s on silicon 0.9 to 2.3 eV too high. Nine of the alloy channels weren't compared, SiGe among them. The channel's gap, which the barrier for electrons subtracts, is unchecked, as are the density, the permittivity and the bonds.", "properties": {}}, "caveats": ["By our own rule, a cell is partly crystallised if its cations' strongest Bragg peak is over half a perfect crystal's. Glassy ones have 0.15 to 0.4 of it, and some lie between.", "The hybrid's gaps of these glasses can miss those of real films by about 2 eV either way. Silica's is 9.9 eV against a measured 8.9 (Afanas'ev and Stesmans, 2000)."], "quench_ps": 13.8, "partly_crystallised": false, "density_g_cm3": 6.982, "optical_permittivity_zz": 4.487, "gap_ev": {"r2scan": 4.447, "hse06": 5.57, "dielectric_dependent_pbe0": 6.076, "dielectric_dependent_pbe0_with_vibrations": 5.86}, "cations": {"Hf": {"anions_around": 6.538, "median_bond_angstrom": 2.108}, "Zr": {"anions_around": 6.85, "median_bond_angstrom": 2.142}}, "largest_force_left_ev_angstrom": 0.045, "structure_from_learned_potential": {"lattice_angstrom": [[10.729, 0.0, 0.0], [0.0, 10.729, 0.0], [0.0, 0.0, 10.729]], "sites_fractional": [["Hf", 0.5844, 0.2908, 0.3408], ["Hf", 0.5825, 0.7481, 0.6736], ["Hf", 0.1244, 0.7995, 0.9439], ["Zr", 0.076, 0.1558, 0.9581], ["Zr", 0.632, 0.9998, 0.1794], ["O", 0.7487, 0.3053, 0.6695], ["O", 0.1967, 0.1771, 0.82], ["Hf", 0.6663, 0.4577, 0.77], ["O", 0.9647, 0.7196, 0.2496], ["O", 0.2356, 0.4833, 0.1624], ["O", 0.6965, 0.642, 0.019], ["O", 0.5304, 0.185, 0.488], ["O", 0.4501, 0.118, 0.7825], ["Hf", 0.076, 0.9265, 0.6579], ["O", 0.4286, 0.6392, 0.0543], ["O", 0.2328, 0.4598, 0.8024], ["O", 0.7287, 0.0884, 0.8105], ["O", 0.4898, 0.1274, 0.2504], ["Zr", 0.2476, 0.6502, 0.6778], ["O", 0.7512, 0.4032, 0.3277], ["O", 0.9153, 0.8395, 0.547], ["O", 0.7089, 0.8855, 0.0227], ["Hf", 0.0372, 0.4332, 0.8318], ["O", 0.1344, 0.5974, 0.3826], ["Zr", 0.0315, 0.4531, 0.4881], ["O", 0.8879, 0.0785, 0.0063], ["Zr", 0.73, 0.9297, 0.4551], ["Zr", 0.6075, 0.1579, 0.6675], ["O", 0.0916, 0.5846, 0.9675], ["O", 0.3211, 0.9204, 0.2912], ["O", 0.7547, 0.8003, 0.7562], ["O", 0.5745, 0.3665, 0.1635], ["O", 0.8304, 0.3104, 0.1116], ["O", 0.1371, 0.9749, 0.0333], ["O", 0.8913, 0.5945, 0.4795], ["Zr", 0.3448, 0.2922, 0.7847], ["Zr", 0.8147, 0.751, 0.136], ["O", 0.7707, 0.0793, 0.5648], ["O", 0.9311, 0.2675, 0.8466], ["O", 0.2085, 0.91, 0.7949], ["Zr", 0.2854, 0.5324, 0.9788], ["O", 0.4074, 0.6501, 0.3375], ["O", 0.066, 0.921, 0.3429], ["O", 0.8911, 0.5597, 0.1023], ["Zr", 0.766, 0.2127, 0.9565], ["Zr", 0.0605, 0.5746, 0.1726], ["Zr", 0.1864, 0.1985, 0.5307], ["O", 0.0602, 0.5708, 0.6554], ["Zr", 0.4216, 0.0344, 0.4206], ["O", 0.5444, 0.4565, 0.4368], ["O", 0.0988, 0.3395, 0.9981], ["Hf", 0.7256, 0.4749, 0.119], ["O", 0.5312, 0.334, 0.7379], ["O", 0.0002, 0.7899, 0.7812], ["O", 0.544, 0.9685, 0.5956], ["O", 0.6981, 0.583, 0.6276], ["O", 0.2434, 0.1405, 0.3568], ["Zr", 0.1652, 0.0094, 0.2234], ["Zr", 0.1885, 0.3053, 0.2305], ["O", 0.5535, 0.6163, 0.8113], ["O", 0.6027, 0.1393, 0.0393], ["O", 0.1906, 0.3659, 0.4238], ["O", 0.2873, 0.0238, 0.5701], ["O", 0.0425, 0.1675, 0.2139], ["O", 0.5217, 0.8625, 0.8252], ["Hf", 0.8849, 0.2561, 0.2829], ["Zr", 0.3668, 0.7578, 0.2008], ["Zr", 0.905, 0.1927, 0.6584], ["O", 0.3355, 0.5307, 0.5791], ["O", 0.9402, 0.8151, 0.0041], ["O", 0.0166, 0.4101, 0.2697], ["O", 0.0571, 0.3308, 0.6504], ["O", 0.4975, 0.8657, 0.1152], ["O", 0.3843, 0.3355, 0.284], ["O", 0.971, 0.0338, 0.7831], ["O", 0.1948, 0.7399, 0.1208], ["O", 0.3907, 0.3677, 0.9649], ["O", 0.7268, 0.1511, 0.2968], ["Zr", 0.8826, 0.6688, 0.675], ["Hf", 0.6999, 0.5702, 0.4255], ["Hf", 0.3546, 0.4898, 0.4039], ["Zr", 0.4491, 0.2433, 0.0962], ["O", 0.266, 0.1775, 0.1066], ["O", 0.1585, 0.7826, 0.5642], ["O", 0.6925, 0.3948, 0.9426], ["O", 0.7798, 0.8999, 0.2673], ["O", 0.9329, 0.287, 0.4655], ["O", 0.2733, 0.6938, 0.8649], ["Hf", 0.5574, 0.7484, 0.9681], ["Hf", 0.8411, 0.9273, 0.8785], ["O", 0.6684, 0.7577, 0.495], ["Hf", 0.0333, 0.7579, 0.4187], ["O", 0.8671, 0.5212, 0.7943], ["Zr", 0.3826, 0.9516, 0.7263], ["O", 0.3981, 0.7705, 0.6395], ["O", 0.6998, 0.6329, 0.2537], ["O", 0.3275, 0.278, 0.6051], ["O", 0.0388, 0.0838, 0.5639], ["O", 0.5681, 0.9376, 0.3544]]}, "structure_after_r2scan": {"lattice_angstrom": [[10.905, -0.11, -0.017], [-0.11, 10.629, -0.106], [-0.017, -0.106, 10.675]], "sites_fractional": [["Hf", 0.6016, 0.2805, 0.3426], ["Hf", 0.5812, 0.7491, 0.6746], ["Hf", 0.1205, 0.7989, 0.9448], ["Zr", 0.0773, 0.1541, 0.95], ["Zr", 0.6307, 0.9972, 0.1789], ["O", 0.7501, 0.3044, 0.6749], ["O", 0.1983, 0.1762, 0.8124], ["Hf", 0.6677, 0.458, 0.7727], ["O", 0.9597, 0.7257, 0.2488], ["O", 0.2283, 0.4961, 0.161], ["O", 0.6901, 0.6378, 0.0229], ["O", 0.534, 0.1855, 0.4908], ["O", 0.4505, 0.1215, 0.7855], ["Hf", 0.0773, 0.9316, 0.6613], ["O", 0.4231, 0.6384, 0.0518], ["O", 0.2307, 0.4558, 0.8018], ["O", 0.7277, 0.0837, 0.812], ["O", 0.4942, 0.1294, 0.2524], ["Zr", 0.2444, 0.6566, 0.6775], ["O", 0.7582, 0.4001, 0.3331], ["O", 0.9144, 0.8426, 0.5469], ["O", 0.7084, 0.8836, 0.0219], ["Hf", 0.0359, 0.4387, 0.8273], ["O", 0.1186, 0.6031, 0.3781], ["Zr", 0.0346, 0.4561, 0.485], ["O", 0.8887, 0.0805, 0.0062], ["Zr", 0.7289, 0.9286, 0.4537], ["Zr", 0.6096, 0.1559, 0.6705], ["O", 0.0876, 0.5854, 0.9665], ["O", 0.3256, 0.9176, 0.2903], ["O", 0.7522, 0.8006, 0.7568], ["O", 0.5779, 0.3631, 0.1729], ["O", 0.8286, 0.309, 0.1141], ["O", 0.1315, 0.9776, 0.0266], ["O", 0.8901, 0.5915, 0.4841], ["Zr", 0.3473, 0.2934, 0.7811], ["Zr", 0.8127, 0.7506, 0.1346], ["O", 0.7717, 0.0801, 0.565], ["O", 0.9337, 0.2723, 0.8468], ["O", 0.2094, 0.9069, 0.7943], ["Zr", 0.28, 0.5293, 0.9778], ["O", 0.4022, 0.639, 0.3394], ["O", 0.0745, 0.9271, 0.343], ["O", 0.8879, 0.5588, 0.1017], ["Zr", 0.7666, 0.211, 0.957], ["Zr", 0.0547, 0.5784, 0.1748], ["Zr", 0.1893, 0.1992, 0.5245], ["O", 0.0578, 0.5739, 0.6617], ["Zr", 0.4212, 0.035, 0.4209], ["O", 0.5493, 0.4487, 0.4383], ["O", 0.1065, 0.3371, 0.0036], ["Hf", 0.7253, 0.4727, 0.1217], ["O", 0.5322, 0.3358, 0.735], ["O", 0.9947, 0.7974, 0.7826], ["O", 0.5444, 0.9681, 0.6018], ["O", 0.6978, 0.5824, 0.6288], ["O", 0.2532, 0.1375, 0.3559], ["Zr", 0.1742, 0.0078, 0.2185], ["Zr", 0.1879, 0.3106, 0.215], ["O", 0.5537, 0.6157, 0.8106], ["O", 0.6061, 0.1386, 0.043], ["O", 0.1901, 0.3664, 0.4155], ["O", 0.2913, 0.0264, 0.572], ["O", 0.0484, 0.1645, 0.2163], ["O", 0.5175, 0.8619, 0.8293], ["Hf", 0.8936, 0.2526, 0.2794], ["Zr", 0.3639, 0.7491, 0.2037], ["Zr", 0.907, 0.1961, 0.6552], ["O", 0.3209, 0.5326, 0.5757], ["O", 0.9374, 0.8142, 0.005], ["O", 0.0147, 0.4094, 0.2661], ["O", 0.0574, 0.3344, 0.6482], ["O", 0.4985, 0.8595, 0.1211], ["O", 0.3739, 0.3386, 0.2639], ["O", 0.9709, 0.0393, 0.7839], ["O", 0.1916, 0.7512, 0.1242], ["O", 0.3896, 0.3668, 0.966], ["O", 0.7338, 0.1462, 0.2982], ["Zr", 0.8803, 0.6698, 0.6756], ["Hf", 0.7045, 0.5658, 0.4282], ["Hf", 0.3669, 0.4751, 0.4084], ["Zr", 0.4492, 0.2427, 0.0975], ["O", 0.2685, 0.1705, 0.1033], ["O", 0.1543, 0.7857, 0.5646], ["O", 0.6908, 0.3909, 0.9442], ["O", 0.7768, 0.899, 0.2669], ["O", 0.9331, 0.2872, 0.4644], ["O", 0.2679, 0.6934, 0.8677], ["Hf", 0.5561, 0.7464, 0.9694], ["Hf", 0.8428, 0.9271, 0.8797], ["O", 0.6657, 0.7564, 0.4962], ["Hf", 0.0302, 0.7666, 0.4171], ["O", 0.8661, 0.5238, 0.7954], ["Zr", 0.3832, 0.9518, 0.7279], ["O", 0.3981, 0.7699, 0.6402], ["O", 0.7027, 0.6296, 0.2574], ["O", 0.3295, 0.2852, 0.5983], ["O", 0.0426, 0.0864, 0.5646], ["O", 0.5691, 0.9405, 0.3572]]}, "run_times": ["r²SCAN and HSE06 on the channel's crystal in our DFT code (8 atoms): 40 s on 16 vCPUs (AMD EPYC).", "melt, quench and vibrations of the glass with PET-MAD, 6 runs (99 atoms): 1,718 to 1,877 s each on 4 vCPUs (AMD EPYC).", "r²SCAN relaxation of the glass in our DFT code, 6 runs (99 atoms): 141 to 843 s each on 16 vCPUs (AMD EPYC, Intel Xeon).", "levels of the glass in our DFT code, once with HSE06 and twice with dielectric-dependent PBE0, 6 runs (99 atoms): 269 to 452 s each on 16 vCPUs (AMD EPYC).", "melt and quench of the insulator on the channel with PET-MAD, 10 runs (224 atoms): 960 to 1,468 s each on 16 vCPUs (AMD EPYC).", "r²SCAN relaxation of the stack in our DFT code, 10 runs (224 atoms): 193 to 533 s each on 16 vCPUs (AMD EPYC, Intel Xeon)."]}